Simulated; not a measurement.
{"formula": "NaScVCl6", "space_group": "P-31c", "property": "effective masses", "method": {"name": "r²SCAN+U without spin–orbit coupling or phonons, as the bare bands' conductivity masses, averaged over each edge's carriers at 300 K", "program": "The DFT code and BoltzTraP2 26.3.1"}, "notes": ["A carrier's mass is the harmonic mean over directions.", "The distance to the next band is the least at one k-point, among the states within 0.1 eV of the edge.", "A density-of-states mass is that of one band with both spins which would hold as many carriers.", "The moments are held in their order, which a real crystal may have lost at 300 K. Another order, even of nearly the same energy, can halve or double a heavy mass.", "Values are capped at 50 mₑ. A heavier mass is only rough, and the interpolation's noise can make it far too light.", "These masses can depend strongly on the U, and with the same U two codes differed by a quarter in one of our tests. Real carriers in such a crystal may hop as small polarons, which are left out.", "Coordinates of k are in the reciprocal axes of the conventional cell.", "The remaining notes are on the crystal's structure and ground state.", "In our tests on five chlorides and bromides, the gap in r²SCAN with a U was up to 1.5 eV too narrow.", "r²SCAN+U can choose the wrong magnetic order, or give one to a crystal that really has none."], "caution": "Some of these results are doubtful; see the notes after them.", "values": {"electron_mass_mₑ": 12, "electron_masses_by_direction_mₑ": {"in the ab plane": 8.4, "along c": "over 50"}, "electron_density_of_states_mass_mₑ": 15, "effective_density_of_conduction_states_at_300_K_per_cm3": 1.5e+21, "conduction_bottom_at": "M", "distance_to_the_next_conduction_band_of_its_spin_eV": 0.0, "distance_to_the_conduction_bottom_of_the_other_spin_eV": 0.04, "hole_mass_mₑ": 22, "hole_masses_by_direction_mₑ": {"in the ab plane": 23, "along c": 20}, "hole_density_of_states_mass_mₑ": 18, "effective_density_of_valence_states_at_300_K_per_cm3": 2e+21, "valence_top_at": "near k = (0.39, −0.2, 0.41)", "distance_to_the_next_valence_band_of_its_spin_eV": 0.0, "distance_to_the_valence_top_of_the_other_spin_eV": 2.24}, "structure": {"cell": {"a": 6.389, "c": 12.326}, "sites": [["Na", "2b", 0, 0, 0], ["Sc", "2c", "1/3", "2/3", 0.25], ["V", "2d", "2/3", "1/3", 0.25], ["Cl", "12i", -0.0006, 0.3564, 0.6352]], "relaxed_in": "r²SCAN+U (U = 1 eV on V)", "starting_structure": "a calculated one from the Alexandria database"}, "ground_state": {"method": "r²SCAN+U", "program": "dft", "energy_above_hull_meV_per_atom": 0, "magnetic_order": "ferromagnetic", "kind_of_order_is_decided_in_this_method": false}, "notes_on_the_results": {"notes": ["Electrons, whose edge lies at M: 8.43 mₑ in the ab plane and 78 along c, with a harmonic mean of 12.0. Their density-of-states mass, that of one band with both spins which would hold as many carriers as all their valleys do, is 15.1 mₑ. At the edge's own wavevector, the next band of its spin lies 0.01 eV higher. Among the states within 0.1 eV of the edge, that vertical distance falls to zero. The other spin's edge lies about 0.04 eV higher.", "HSE06 puts the valence top at L, so the holes' masses may differ from these.", "The remaining notes are on the crystal's structure and ground state.", "The magnetic order is undecided, since the lowest states are too close to rank with confidence."], "on_the_method": {"known_error": "We have no test on magnets or on bands as narrow as its electrons' and holes', whose masses depend strongly on the functional and the U, and whose real carriers often hop as small polarons."}}, "run_times": {"this_property": ["r²SCAN+U single point with band energies, 5 runs (18 atoms, 108 k-points, spin-polarised): from 12 s (bands at 24 k-points) to 74 s (bands at 320 k-points) on 16 vCPUs, summing to 3.1 min.", "BoltzTraP2, band interpolation and Boltzmann transport (18 atoms, 18 bands, 108 irreducible k-points): 4 s on 4 vCPUs (AMD EPYC).", "Together these used 50 vCPU-minutes."]}}